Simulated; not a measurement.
{"formula": "KBeScSe3", "space_group": "Cmcm", "property": "band gap", "method": {"name": "HSE06, without phonons or spin–orbit coupling, but for the values that name the coupling", "program": "dft", "known_error": "In our tests on 150 semiconductors to which it gave 1 to 4 eV, HSE06 missed the measured gap by 0.3 eV on average, and was up to about 1 eV too narrow in ionic ones."}, "notes": ["In our tests on 16 gaps under 4 eV, HSE06 with the coupling was 0.2 eV narrower than measured on average, and it can be 1 eV narrower in an ionic crystal.", "Coordinates of k are in the reciprocal axes of the conventional cell."], "values": {"band_gap_eV": 2.51, "gap_type": "indirect", "valence_top_at": "Γ", "conduction_bottom_at": "zone-boundary point k = (0, 1, 0)", "least_direct_gap_eV": 2.61, "least_direct_gap_at": "zone-boundary point k = (0, 1, 0)", "band_gap_with_spin_orbit_eV": 2.44}, "structure": {"cell": {"a": 3.854, "b": 14.614, "c": 10.312}, "sites": [["K", "4c", 0, 0.2567, 0.25], ["Be", "4c", 0, 0.5367, 0.25], ["Sc", "4a", 0, 0, 0], ["Se", "4c", 0, 0.9426, 0.25], ["Se", "8f", 0, 0.3807, 0.5692]], "relaxed_in": "r²SCAN", "starting_structure": "a calculated one from the Open Quantum Materials Database"}, "ground_state": {"method": "r²SCAN", "program": "dft", "energy_above_hull_meV_per_atom": 6, "band_gap_eV": 1.93, "magnetic_order": "none"}, "notes_on_the_results": {"notes": ["The gap with spin–orbit coupling is HSE06's, less the 0.07 eV that the coupling takes from the gap in r²SCAN on this structure."]}, "run_times": {"this_property": ["HSE06 single point with band energies (12 atoms, 48 k-points, bands at 2 k-points): 22 s on 16 vCPUs (AMD EPYC).", "r²SCAN+SOC single point with band energies (12 atoms, 48 k-points, with a search for the band edges over many further k-points): 10 s on 16 vCPUs (AMD EPYC).", "Together these used 8.5 vCPU-minutes.", "Of these, the runs added for a study of the band edges with spin–orbit coupling (methods run: r²SCAN+SOC) used 2.7 vCPU-minutes.", "A calculation may also rest on runs that weren't added for it."]}}